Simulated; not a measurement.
{"formula": "AlV2F9", "space_group": "P-3m1", "property": "Bader charges", "method": {"name": "r²SCAN+U (U = 1 eV on V), with Bader's analysis of the density", "program": "our DFT code", "known_error": "In our tests on over 100 crystals, our DFT code's and VASP's mean charges of an element differed by 0.01 e in the median, and by about 0.3 e at most, in perchlorates, where our DFT code's match a calculation with all the electrons."}, "notes": ["Sites are numbered by element in the order of the structure's list, and are given only where an element's atoms differ by 0.05 e or more.", "A Bader charge is not an oxidation state: in a salt it's usually smaller, and in an alloy it also counts how the atoms share the space.", "Our own script averages the atoms' charges, and gives any maximum of the density on a bond between two like atoms of a non-metal or metalloid to those atoms.", "The remaining notes are on the crystal's structure and ground state.", "In our tests on five chlorides and bromides, the gap in r²SCAN with a U was up to 1.5 eV too narrow. We have tested no fluoride, whose gap may be several eV too narrow.", "r²SCAN+U can choose the wrong magnetic order, or give one to a crystal that really has none."], "caution": "The crystal's structure or ground state is in some doubt; see the notes after the results.", "values": {"mean_charges_e": {"Al": 2.66, "V": 2.19, "F": -0.78}, "charges_of_unlike_sites_e": {"F1": -0.72, "F2": -0.81}, "mean_basin_volumes_Å3": {"Al": 3.0, "V": 7.7, "F": 14.8}}, "structure": {"cell": {"a": 5.348, "c": 6.552}, "sites": [["Al", "1a", 0, 0, 0], ["V", "2d", "1/3", "2/3", 0.3238], ["F", "3f", 0.5, 0, 0.5], ["F", "6i", 0.1597, 0.8403, 0.1575]], "relaxed_in": "r²SCAN+U (U = 1 eV on V)", "starting_structure": "a calculated one, made by putting other elements into a structure from the Materials Project or the Crystallography Open Database and relaxing it with the learned potential PET-OMat"}, "ground_state": {"method": "r²SCAN+U", "program": "our DFT code", "energy_above_hull_meV_per_atom": 24, "magnetic_order": "antiferromagnetic", "kind_of_order_is_decided_in_this_method": false}, "notes_on_the_results": {"notes": ["The basins leave out 7% of the cell, where the density is under 0.001 electrons per bohr³.", "The remaining notes are on the crystal's structure and ground state.", "The magnetic order is undecided, since a last start reached a state below the one that is given, and no other orders were tried there.", "Relaxed from bonds that are long and short in turn from ion to ion, which the starting structure's symmetry forbids, the crystal reaches a state with parallel spins that lies 7.2 meV per V below the state that is given, with a gap of about 1.5 eV. That shifts atoms by up to 0.10 Å, and the gain includes any tilts or other moves that come with it. So it would distort, and the values are the undistorted crystal's."]}, "run_times": {"this_property": ["Our DFT code, r²SCAN+U single point with Bader charges (12 atoms, 288 k-points, spin-polarised): 43 s on 4 vCPUs (AMD EPYC)."]}}